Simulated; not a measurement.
{"formula": "CaSnGe", "space_group": "P3m1", "property": "plasma frequency and Fermi velocity", "method": {"name": "r²SCAN", "program": "The DFT code and BoltzTraP2 26.3.1", "known_error": "In our tests on 28 metals, its plasma frequencies missed the measured ones by 13% in the median and were mostly too high, most of all in the magnets Fe and FeSn, at 1.7 and 2.6 times the measured."}, "notes": ["BoltzTraP2 interpolated the bands from 724 irreducible k-points. The sums over the Fermi surface are at 300 K, without spin–orbit coupling. The plasma frequency is Drude's, unscreened. All electrons are taken to have one mean free path λ, which isn't calculated. Correlations that make electrons heavier are left out."], "caution": "Some of these results are doubtful; see the notes after them.", "structure": {"cell": {"a": 4.228, "c": 5.194}, "sites": [["Ca", "1a", 0, 0, 0], ["Sn", "1b", "1/3", "2/3", 0.4352], ["Ge", "1c", "2/3", "1/3", 0.6665]], "relaxed_in": "r²SCAN", "starting_structure": "a calculated one from the Alexandria database"}, "values": {"plasma_frequency_eV": 1.36, "rms_fermi_velocity_1e5_m_per_s": 4.9, "resistivity_times_mean_free_path_1e-16_ohm_m2": 139, "lowest_plasma_frequency_eV": 1.25, "highest_plasma_frequency_eV": 1.41, "resistivity_times_mean_free_path_along_best_axis_1e-16_ohm_m2": 129, "resistivity_times_mean_free_path_along_worst_axis_1e-16_ohm_m2": 163}, "ground_state": {"method": "r²SCAN", "program": "dft", "energy_above_hull_meV_per_atom": 41, "magnetic_order": "none"}, "notes_on_the_results": {"notes": ["The plasma frequency is 1.41 eV in the ab plane and 1.25 along c, with a root mean square of 1.36. On their own k-mesh, these sums have 0.078 states per eV and atom at the Fermi level.", "The resistivity times λ is 129 × 10⁻¹⁶ Ω m² in the ab plane and 163 along c, with a harmonic mean of 139.", "In this method it has few carriers, whose number rests on a slight overlap of the bands, so these figures are only rough."]}, "run_times": {"this_property": ["r²SCAN single point with band energies, 5 runs (3 atoms, 486 k-points): from 11 s (bands at 101 k-points) to 19 s (bands at 724 k-points) on 4 vCPUs (AMD EPYC), summing to 70 s.", "BoltzTraP2, band interpolation and Boltzmann transport, 3 runs (3 atoms, 2 bands): from 4 s (101 irreducible k-points) to 6 s (724 irreducible k-points) on 4 vCPUs (AMD EPYC), summing to 14 s.", "Together these used 5.6 vCPU-minutes."]}}